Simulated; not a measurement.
{"formula": "LaPu2N4", "space_group": "Cmc2_1", "property": "band gap", "method": {"name": "HSE06, without phonons or spin–orbit coupling", "program": "dft", "known_error": "We have no test on such magnets, and in our tests on four magnetic dioxides of actinides HSE06 missed the measured gap by 0.3 eV on average."}, "notes": ["The least direct gap is taken within one spin.", "Spin–orbit coupling, which is left out, splits the 5f bands of plutonium, and may change this gap markedly.", "HSE06 with spin–orbit coupling isn't set up here for magnets.", "Coordinates of k are in the reciprocal axes of the conventional cell.", "The remaining notes are on the crystal's structure and ground state.", "A partly filled 5f shell has several states in r²SCAN, and a calculation can end in one that is up to 0.1 eV per atom above the lowest, with another gap and another ranking of the magnetic orders. An order of the 5f electrons can distort a crystal far more here than it really does: in our tests it strained a cubic one by 3.5%.", "r²SCAN puts the filled 5f levels of plutonium too high and the empty ones too low, so the real gap may be much wider than r²SCAN's.", "The ground state's two gaps alone don't show whether spin–orbit coupling has inverted the bands.", "r²SCAN can choose the wrong magnetic order, or give one to a crystal that really has none."], "caution": "The crystal's structure or ground state is in some doubt; see the notes after the results.", "structure": {"cell": {"a": 3.499, "b": 11.52, "c": 10.689}, "sites": [["La", "4a", 0, 0.1052, 0], ["Pu", "4a", 0, 0.3663, 0.1772], ["Pu", "4a", 0, 0.3667, 0.8141], ["N", "4a", 0, 0.0117, 0.2498], ["N", "4a", 0, 0.2681, 0.6367], ["N", "4a", 0, 0.2839, 0.3438], ["N", "4a", 0, 0.4498, 0.0082]], "relaxed_in": "r²SCAN", "starting_structure": "a calculated one from the Alexandria database"}, "values": {"band_gap_eV": 0.95, "gap_type": "indirect", "valence_top_at": "zone-boundary point k = (0, 1, 0)", "conduction_bottom_at": "Γ", "least_direct_gap_eV": 1.08, "least_direct_gap_at": "zone-boundary point k = (0, 1, 0)", "band_gap_with_spin_orbit_eV": null}, "ground_state": {"method": "r²SCAN", "program": "dft", "energy_above_hull_meV_per_atom": 0, "band_gap_eV": 0.21, "band_gap_with_spin_orbit_eV": 0.12, "magnetic_order": "ferromagnetic"}, "notes_on_the_results": {"notes": ["Both edges belong to the majority spin.", "The remaining notes are on the crystal's structure and ground state.", "The crystal's relaxation began in space group Cmcm with 14 atoms in the primitive cell, and didn't keep that symmetry.", "The ground state's moments on plutonium are the spins alone, without the orbital moments that spin–orbit coupling brings. The real moments on plutonium, and their order, may be quite different, or they may vanish."]}, "run_times": {"this_property": ["HSE06 single point with band energies, 2 runs (14 atoms, 48 k-points, bands at 3 k-points, spin-polarised): 12 to 16 min each on 16 vCPUs (Intel Xeon).", "PBEsol+U single point, 2 runs (14 atoms, 12 k-points, spin-polarised): 38 to 54 s each on 4 vCPUs (Intel Xeon).", "PBEsol+U search for the lowest filling of the orbitals (14 atoms, 12 k-points, spin-polarised, light settings): 3.6 min on 4 vCPUs (Intel Xeon).", "Together these used 7.8 vCPU-hours."]}}